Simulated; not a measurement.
{"material": "Im-3m Ta(100) on Pm-3m VTc(100)", "family": "joints between two conductors", "design": {"substrate": "VTc", "film": "Ta", "fit": 1}, "method": "One abrupt interface between two stoichiometric slabs in vacuum, at 0 K, with the film strained to the substrate. Indices are on the axes of each space group's standard setting. Each crystal was relaxed beforehand in r²SCAN+rVV10 in VASP. The learned potential PET-MAD ranked its faces and endings, and with D3 chose the arrangement, and but for magnetic metals and some other magnets set the film's thinning and inner displacements and each slab's far face, which DFT holds as they are. r²SCAN+rVV10 in our DFT code (PAW, 480 eV, dipole correction) relaxed up to 6 Å on each side of the interface, and the same atoms of each slab alone, for up to three pairs of endings. The values are those of the pair with the highest work of separation less the cost of its two cuts, which is the potential's less what the bare slabs gain in DFT.", "check_against_measurements": {"summary": "The works were compared with published values for 30 pairs. The 6 pairs of solid elements, whose values rest on estimated surface energies, were 0.27 J/m² off (root mean square), but the 24 of a metal on a carbide, nitride or boride, mostly measured as liquid drops and then raised by 28% (the median by which the solid metals' calculated surface energies exceed their liquids' measured surface tensions), were 1.3 J/m² too high on average, and their differences hardly beat predicting none (1.15 against 1.26 J/m²). The work functions of 41 faces, nearly all of elements, were 0.31 eV off, and 0.11 eV too low on average. Works between other compounds, and the distance, are unchecked. About a fifth of the library was added after this comparison: most of its magnets, ordered alloys and semimetals, every crystal of over 24 atoms, and those with Pr, Nd or a noble gas.", "properties": {"work of separation": {"bar": "missed, with an error in a change of 1.18 J/m², against a bar of 0.45 and 1.44 for predicting no change", "least_change_taken_as_resolved": "1.45 J/m²"}, "contact potential": {"bar": "missed, with an error in a change of 0.41 eV, against a bar of 0.30 and 0.82 for predicting no change", "least_change_taken_as_resolved": "0.45 eV"}}}, "warnings": ["Nothing tests how far the two crystals would react in time, or whether this interface could be grown. Other faces, endings or oxygen contents can give very different values."], "substrate": {"formula": "VTc", "space_group": "Pm-3m", "lattice_lengths_A": [3.003, 3.003, 3.003], "face": "(100)", "cells_in_the_ending": 1, "outer_planes_before_relaxing": "Tc, V at 1.5 Å", "on_the_relaxed_bare_face": "each element's outermost atom lies at a depth of 0.0 Å for Tc and 1.3 Å for V", "bare_work_function_eV": 3.98}, "film": {"formula": "Ta", "space_group": "Im-3m", "lattice_lengths_A": [3.294, 3.294, 3.294], "face": "(100)", "cells_in_the_ending": 1, "outer_planes_before_relaxing": "Ta, Ta at 1.6 Å", "note": "The lattice lengths are the unstrained crystal's, and the bare levels the strained film's.", "bare_work_function_eV": 3.85}, "fit": "4 cells of Ta(100) on 5 of VTc(100), with [010] along [012], in 45.1 Å² and 68 atoms; the film is strained by +1.9% and +1.9% in the plane and −2.6% along its normal", "values": {"work_of_separation_J_per_m2": 5.13, "shortest_distance_across_A": 2.42, "contact_potential_eV": -0.13}, "standard_errors": {}, "definitions": {"work_of_separation_J_per_m2": "The energy to part the interface into two relaxed slabs, with the film still strained.", "shortest_distance_across_A": "The shortest distance between an atom of the substrate and one of the film.", "contact_potential_eV": "The film's work function less the substrate's, on the bare faces that join."}, "search": ["the learned potential PET-MAD, with D3's dispersion, relaxed 32 placings of 2 pairs of endings, and has a work of separation of 5.88 J/m² for this one", "VTc ends, before relaxing and in one cell of its face, in Tc, V at 1.5 Å"], "other_endings": ["in the same DFT with VTc ending in V, Tc at 1.5 Å, which ranks 0.50 J/m² behind: contact potential −0.18 eV and work of separation 4.67 J/m², with a bare work function of 4.02 eV for VTc and Ta–V nearest across (its joined cell's furthest atom, of Ta, moved 0.50 Å)"], "bonding": "shortest distance across 2.42 Å (Ta–Tc, the film's atom first); contacts within 1.17 times their covalent radii and 0.7 Å of both atoms' shortest: Ta–Tc 28.8 per nm² at 2.42–3.35 Å", "structure": {"cell_A": [[3.003, 6.006, 0.0], [-6.006, 3.003, 0.0], [0.0, 0.0, 34.56]], "symbols": "V Tc V Tc V Tc V Tc V Tc V Tc V Tc V Tc V Tc V Tc V Tc V Tc V Tc V Tc V Tc V Tc V Tc V Tc V Tc V Tc Ta Ta Ta Ta Ta Ta Ta Ta Ta Ta Ta Ta Ta Ta Ta Ta Ta Ta Ta Ta Ta Ta Ta Ta Ta Ta Ta Ta", "substrate_atoms": 40, "positions_from_the_learned_potential_A": [[-3.0, 3.0, 6.51], [-1.5, 4.51, 7.79], [-3.0, 3.0, 9.38], [-1.5, 4.5, 10.82], [-3.01, 3.0, 12.34], [-1.5, 4.49, 13.79], [-3.04, 2.99, 15.32], [-1.43, 4.42, 16.72], [-3.0, 6.01, 6.51], [-1.5, 7.51, 7.79], [-3.0, 6.01, 9.38], [-1.5, 7.51, 10.82], [-3.01, 6.0, 12.34], [-1.51, 7.5, 13.79], [-2.99, 5.97, 15.33], [-1.59, 7.44, 16.73], [-6.0, 3.0, 6.51], [-4.51, 4.51, 7.79], [-0.0, 0.0, 9.38], [-4.5, 4.5, 10.82], [0.0, 0.0, 12.34], [-4.5, 4.5, 13.84], [-0.01, 0.03, 15.32], [-4.5, 4.51, 16.91], [0.0, 3.0, 6.51], [1.5, 4.51, 7.79], [-0.0, 3.0, 9.38], [1.5, 4.5, 10.82], [0.0, 3.0, 12.34], [1.51, 4.51, 13.79], [0.03, 3.01, 15.32], [1.59, 4.58, 16.74], [0.0, 6.01, 6.51], [-1.5, 1.5, 7.79], [-0.0, 6.01, 9.38], [-1.5, 1.5, 10.82], [-0.0, 6.01, 12.33], [-1.5, 1.51, 13.79], [-0.0, 6.01, 15.28], [-1.57, 1.59, 16.72], [-2.26, 5.26, 28.05], [-0.0, 6.01, 26.66], [-2.25, 5.26, 25.01], [0.0, 6.01, 23.38], [-2.24, 5.31, 21.79], [0.0, 6.01, 20.05], [-2.56, 5.63, 18.48], [-3.76, 2.25, 28.05], [-1.5, 3.01, 26.66], [-3.75, 2.26, 25.01], [-1.5, 3.01, 23.38], [-3.7, 2.24, 21.79], [-1.5, 3.01, 20.31], [-3.36, 2.56, 18.48], [0.75, 3.76, 28.05], [-3.01, 7.51, 26.66], [0.75, 3.76, 25.01], [-3.0, 7.51, 23.38], [0.7, 3.77, 21.79], [-3.0, 7.51, 20.29], [0.36, 3.44, 18.48], [-0.75, 0.75, 28.05], [-4.51, 4.51, 26.66], [-0.75, 0.76, 25.01], [-4.5, 4.51, 23.38], [-0.76, 0.7, 21.79], [-4.5, 4.51, 20.23], [-0.43, 0.38, 18.48]], "relaxed_positions_A": [[-3.0, 3.0, 6.51], [-1.5, 4.51, 7.79], [-3.0, 3.0, 9.38], [-1.5, 4.5, 10.82], [-3.0, 3.0, 12.35], [-1.5, 4.5, 13.8], [-3.04, 2.98, 15.36], [-1.42, 4.43, 16.76], [-3.0, 6.01, 6.51], [-1.5, 7.51, 7.79], [-3.0, 6.01, 9.38], [-1.5, 7.51, 10.82], [-3.0, 6.0, 12.35], [-1.51, 7.5, 13.8], [-2.98, 5.97, 15.36], [-1.58, 7.43, 16.76], [-6.0, 3.0, 6.51], [-4.51, 4.51, 7.79], [-0.0, 0.0, 9.38], [-4.5, 4.5, 10.82], [0.0, 0.0, 12.35], [-4.5, 4.5, 13.85], [-0.02, 0.04, 15.36], [-4.5, 4.51, 16.92], [0.0, 3.0, 6.51], [1.5, 4.51, 7.79], [-0.0, 3.0, 9.38], [1.5, 4.5, 10.82], [0.0, 3.0, 12.35], [1.51, 4.51, 13.8], [0.04, 3.02, 15.36], [1.58, 4.59, 16.76], [0.0, 6.01, 6.51], [-1.5, 1.5, 7.79], [-0.0, 6.01, 9.38], [-1.5, 1.5, 10.82], [0.0, 6.01, 12.34], [-1.5, 1.51, 13.8], [0.0, 6.01, 15.31], [-1.58, 1.58, 16.76], [-2.26, 5.25, 28.1], [-0.0, 6.0, 26.71], [-2.25, 5.26, 25.06], [0.0, 6.01, 23.43], [-2.23, 5.31, 21.82], [0.0, 6.01, 20.11], [-2.57, 5.59, 18.54], [-3.76, 2.25, 28.1], [-1.5, 3.0, 26.71], [-3.75, 2.25, 25.06], [-1.5, 3.0, 23.43], [-3.7, 2.24, 21.82], [-1.5, 3.0, 20.3], [-3.42, 2.58, 18.54], [0.75, 3.75, 28.1], [-3.01, 7.51, 26.71], [0.75, 3.75, 25.06], [-3.0, 7.51, 23.43], [0.7, 3.77, 21.82], [-3.0, 7.51, 20.3], [0.42, 3.43, 18.54], [-0.76, 0.75, 28.1], [-4.51, 4.5, 26.71], [-0.75, 0.75, 25.06], [-4.5, 4.51, 23.43], [-0.77, 0.7, 21.82], [-4.5, 4.51, 20.27], [-0.43, 0.42, 18.54]], "largest_force_eV_per_A": 0.054}, "run_times": ["structure search with the learned potential PET-MAD and D3 (68 atoms): 107 s on 16 vCPUs (Intel Xeon).", "r²SCAN+rVV10 relaxation of a slab in our DFT code, 5 runs (28 to 68 atoms): 103 to 484 s each on 16 vCPUs (AMD EPYC, Intel Xeon).", "r²SCAN+rVV10 single point of a slab in our DFT code, 5 runs (28 to 68 atoms): 74 to 347 s each on 16 vCPUs (AMD EPYC, Intel Xeon)."]}